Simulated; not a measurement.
{"formula": "Sc4PdAu2Zn", "space_group": "R-3m", "property": "relaxed structure and formation energy", "method": {"name": "r²SCAN", "program": "our DFT code", "known_error": "On alloys and other crystals with few anions or none in our tests, it missed measured formation enthalpies by 0.05 eV per atom and volumes by 1.5% on average. Its competing phases and elements may have used one too. Put on one zero, their energies agreed within 0.13 meV per atom in nine of ten, but about one magnetic run in fifty ended in another state."}, "notes": ["A learned potential took the relaxation's first steps, and DFT finished it. No distortion of lower symmetry was looked for, except any that an order of spins or orbitals brings, so the crystal may be unstable against one.", "The values with spin–orbit coupling rest on a further run, with no atom moved. All the others leave it out. In our tests on six compounds, our DFT code and VASP differed by 0.01 eV per atom on average in the coupling's effect on the formation energy.", "The hull is built from a list of measured and predicted phases of these elements, in the same method. Most of those were relaxed by a learned potential and then loosely by DFT, which in a few left the potential's cell as it was.", "In our tests the cohesive energies of 22 transition metals missed by 0.4 eV per atom on average, and a compound carries its elements' errors in proportion.", "The states at the Fermi level are averaged over about 0.1 eV.", "A label such as Sc1 counts that element's sites, in the structure's order.", "The formation energy is relative to hcp Sc (ferromagnetic in r²SCAN, unlike the real metal; the moments lower that metal by about 40 meV per Sc atom), fcc Pd (ferromagnetic in r²SCAN, unlike the real metal; the moments lower that metal by about 10 meV per Pd atom), fcc Au and hcp Zn.", "Our list of phases has no other structure of this formula, so none was compared."], "structure": {"cell": {"a": 4.736, "c": 23.226}, "sites": [["Sc", "6c", 0, 0, 0.1223], ["Sc", "6c", 0, 0, 0.3731], ["Pd", "3a", 0, 0, 0], ["Au", "6c", 0, 0, 0.2443], ["Zn", "3b", 0, 0, 0.5]], "relaxed_in": "r²SCAN", "before_relaxation": {"source": "a calculated one from the Alexandria database", "space_group": "R-3m", "cell": {"a": 4.766, "c": 23.343}, "sites": [["Sc", "6c", 0, 0, 0.1223], ["Sc", "6c", 0, 0, 0.3731], ["Pd", "3a", 0, 0, 0], ["Au", "6c", 0, 0, 0.2443], ["Zn", "3b", 0, 0, 0.5]]}}, "values": {"formation_energy_eV_per_atom": -0.762, "energy_above_hull_meV_per_atom": 6, "cohesive_energy_eV_per_atom": 4.33, "band_gap_eV": 0.0, "states_at_fermi_level_per_eV_per_atom": 0.59, "unenhanced_sommerfeld_coefficient_mJ_per_K2_per_mol_of_atoms": 1.39, "density_g_per_cm3": 8.23, "volume_Å3_per_atom": 18.8, "magnetic_order": "none", "formation_energy_with_spin_orbit_eV_per_atom": -0.783, "band_gap_with_spin_orbit_eV": 0.0, "states_at_fermi_level_with_spin_orbit_per_eV_per_atom": 0.57, "dimensions_of_bonding": 3, "is_polar": false, "nearest_neighbours_Å": {"Sc–Au": 2.84, "Sc–Pd": 2.84, "Sc–Zn": 2.92}, "neighbours": {"Sc1": "4 Au at 2.84 Å, 1 Pd at 2.84 Å, 3 Zn at 2.92 Å and 6 Sc (3 at 3.34 and 3 at 3.43 Å)", "Sc2": "3 Pd at 2.89 Å, 1 Zn at 2.95 Å, 4 Au (3 at 2.96 and 1 at 2.99 Å) and 6 Sc (3 at 3.30 and 3 at 3.34 Å)", "Pd": "8 Sc (2 at 2.84 and 6 at 2.89 Å) [cube]", "Au": "8 Sc (4 at 2.84, 3 at 2.96 and 1 at 2.99 Å) and 3 Zn at 3.28 Å", "Zn": "8 Sc (6 at 2.92 and 2 at 2.95 Å) and 6 Au at 3.28 Å"}, "shortest_distances_of_other_pairs_Å": {"Pd–Au": 3.43}, "lowest_mixture_of_other_formulas": [{"formula": "Sc6Au5Zn", "space_group": "Cmmm", "share_of_atoms": 0.375, "formation_energy_eV_per_atom": -0.791, "structure_is_from": "Alexandria"}, {"formula": "Sc2AuZn", "space_group": "P4/mmm", "share_of_atoms": 0.375, "formation_energy_eV_per_atom": -0.651, "structure_is_from": "OQMD"}, {"formula": "ScPd", "space_group": "Pm-3m", "share_of_atoms": 0.25, "formation_energy_eV_per_atom": -0.908, "structure_is_from": "the Materials Project"}], "energy_above_that_mixture_meV_per_atom": 6}, "notes_on_the_results": {"notes": ["No lower state came from starting with parallel spins."]}, "run_times": {"relaxation_and_ground_state": ["The learned potential PET-MAD, first guess at the structure, which DFT may not use (8 atoms): 11 s on 4 vCPUs (Intel Xeon).", "Our DFT code, r²SCAN single point, 5 runs (8 atoms): from 9 s (64 k-points, spin-polarised) to 18 s (784 k-points) on 4 vCPUs (AMD EPYC), summing to 68 s.", "Our DFT code, r²SCAN relaxation (8 atoms, 256 k-points, 5 steps): 20 s on 4 vCPUs (AMD EPYC).", "Our DFT code, r²SCAN single point with band energies (8 atoms, 338 k-points, bands at 154 k-points): 8 s on 16 vCPUs (AMD EPYC).", "Our DFT code, r²SCAN single point with density of states (8 atoms, 108 k-points, 864-point k-mesh for the density of states): 12 s on 4 vCPUs (AMD EPYC).", "Our DFT code, r²SCAN+SOC single point with density of states (8 atoms, 108 k-points, 864-point k-mesh for the density of states): 17 s on 16 vCPUs (AMD EPYC).", "Together these used 14 vCPU-minutes."]}}